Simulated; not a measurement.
{"formula": "Ba3Pb2Cl10", "space_group": "R-3m", "property": "lattice thermal conductivity", "of": {"temperature_K": 300}, "method": {"name": "the phonons' Boltzmann equation with three-phonon, four-phonon and isotope scattering, and wave-like tunnelling between branches, on forces from r²SCAN+rVV10", "program": "The DFT code, phono3py 4.13 and FourPhonon 1.3, with our own scripts for the force constants", "known_error": "In our tests near 300 K, some in PBEsol, crystals that were too anharmonic for this method or had imaginary modes came out at 0.3 to 4 times the measured value."}, "notes": ["The crystal is taken as perfectly ordered, and any mixing of its elements on one kind of site, as in a solid solution, would usually lower the conductivity, and greatly if their masses differ widely.", "An element's sites are numbered in the order in which the structure lists them.", "Wavevectors q are in the reciprocal axes of the conventional cell.", "The vibrations are calculated without spin–orbit coupling, which can shift them with such heavy atoms.", "The remaining notes are on the crystal's structure and ground state.", "Without spin–orbit coupling, the gap in r²SCAN+rVV10 of a halide of Tl or Pb is typically about 10% too narrow.", "With spin–orbit coupling a gap in r²SCAN+rVV10 is usually too narrow, so it needn't be nearer the real one than the gap without."], "caution": "Some of these results are doubtful; see the notes after them.", "structure": {"cell": {"a": 5.076, "c": 61.628}, "sites": [["Ba", "3a", 0, 0, 0], ["Ba", "6c", 0, 0, 0.4028], ["Pb", "6c", 0, 0, 0.1978], ["Cl", "6c", 0, 0, 0.0516], ["Cl", "6c", 0, 0, 0.1502], ["Cl", "6c", 0, 0, 0.2462], ["Cl", "6c", 0, 0, 0.3512], ["Cl", "6c", 0, 0, 0.4542]], "relaxed_in": "r²SCAN+rVV10", "starting_structure": "a calculated one, made by putting other elements into a structure from the Materials Project or the Crystallography Open Database and relaxing it with the learned potential PET-OMat"}, "values": {"conductivity_W_per_m_K": null}, "ground_state": {"method": "r²SCAN+rVV10", "program": "dft", "energy_above_hull_meV_per_atom": 27, "magnetic_order": "none"}, "notes_on_the_results": {"notes": ["The conductivity isn't settled, since at 300 K the calculated widths of its phonons are on average 12.6% of their frequencies, and we trust this perturbation theory only up to 8%. Without four-phonon scattering, whose calculated rates are unsure once they are so high, the mean width would be 8.3%. The fitted force constants give no imaginary phonon.", "The solution itself came to 0.63 W/(m K), as a mean over directions. That and the figures below may be far off, and count as no values. In our tests, crystals that were too anharmonic mostly came out at 0.4 to 0.9 times their measured conductivities, but CuI at 4 times. The force constants were fitted to the forces in 84 randomly displaced supercells, with Born charges found by perturbation theory with r²SCAN.", "By direction, the solution came to 0.64 W/(m K) in the plane of a and b, and 0.61 along c.", "The heat capacity is 1.31 MJ/(m³ K). In displacements as large as classical thermal motion's, the cubic forces are 27% of the harmonic ones. The strongest bonds set that figure, which says little of a loosely held atom. Over all the modes, most of which carry little heat, the phonons' widths are on average 12.6% of their frequencies, and would be 8.3% without four-phonon scattering. Four-phonon collisions make 28% of the scattering of those that carry the heat.", "Half of the heat is carried by phonons below 41 cm⁻¹, and nine tenths below 143, in a spectrum that reaches 207. Half is carried by free paths of over 2.8 nm, in modes that hold 2.1% of the heat capacity. Half is carried by phonons that are faster than 1.6 km/s, and half by those that live longer than 1.7 ps. These medians follow whichever modes still carry the heat, so more scattering can raise them.", "By frequency, in steps of 20 cm⁻¹ from zero, the shares of the heat are 32, 16, 19, 7, 4, 3, 8 and 8%, with 4% above 160. By branch, counted from the lowest at each wavevector, the first 6 carry 9, 20, 10, 4, 5 and 5%, and the other 39 together 47%.", "These are the 8 modes with the largest shares of the heat on this mesh of 507 wavevectors, each with its number of equivalent wavevectors, its frequency, speed and lifetime, and their joint share: branch 2 at q = (1/13, 0, 0), ×6, 11 cm⁻¹, 2.0 km/s, 39 ps, 8.6%; branch 3 at q = (0, 0, 1), a wave that triples the cell, ×2, 18 cm⁻¹, 3.3 km/s, 23 ps, 5.2%; branch 1 at q = (0, 0, 1), a wave that triples the cell, ×2, 10 cm⁻¹, 1.8 km/s, 40 ps, 2.6%; branch 2 at q = (0, 0, 1), a wave that triples the cell, ×2, 10 cm⁻¹, 1.8 km/s, 40 ps, 2.6%; branch 2 at q = (1/13, 0, 1), ×6, 13 cm⁻¹, 1.6 km/s, 19 ps, 2.4%; branch 2 at q = (1/13, 1/13, 1), ×12, 19 cm⁻¹, 1.8 km/s, 7.9 ps, 2.0%; branch 1 at q = (1/13, 0, 0), ×6, 10 cm⁻¹, 1.7 km/s, 12 ps, 2.0%; branch 1 at q = (0, 1/13, 1), ×6, 13 cm⁻¹, 1.7 km/s, 11 ps, 1.7%. The modes nearest Γ also stand for the longer waves that the mesh misses, so their shares, and those of the lowest frequencies, depend on the mesh. The four-phonon rates are sampled at random, so the lifetime and share of a mode that is scattered mostly that way can be far off.", "It would be 29% higher without four-phonon scattering, the same with one isotope of each element, and the same by relaxation times, which treat every collision as resisting the flow. Tunnelling between modes gives 45% of it, or 0.28 W/(m K), which is left out of the shares of the heat above. Our own correction for the longest sound waves, which phono3py's mesh samples poorly, gives 7% of the conductivity. In grains of 100 nm, whose walls scatter every phonon, it is 0.58 W/(m K), or 92% as much. That includes 0.28 W/(m K) of tunnelling, which was calculated again with the walls' scattering added to the modes' widths. Of the heat in those grains, tunnelling aside, half is carried below 47 cm⁻¹ and nine tenths below 146, and the lowest three branches carry 31%. With tunnelling, the conductivity within such a grain is 0.61 W/(m K) along a, 0.61 along b and 0.53 along c. Tunnelling isn't calculated again for the mean values without four-phonon scattering and with one isotope of each element, but is held at 0.28 W/(m K).", "By the fitted force constants, the lowest optical mode at Γ is 25 cm⁻¹, moving the atoms mostly perpendicular to c, with 88% of its kinetic energy on Pb; and the lowest mode of the waves that double the cell, at q = (0, 0, 3/2), is 14 cm⁻¹, moving the atoms mostly perpendicular to c, with 69% of its kinetic energy on Pb, 20% on Cl and 11% on Ba (11% on Ba2). Under 40 cm⁻¹ the fit can be off by tens of cm⁻¹, and can hide a weak instability. A mode can be low because its atoms are heavy, so these shares needn't show which atom is held most loosely.", "At 300 K its phonons are strongly damped. Heat then also shifts their frequencies, which is left out, and can change the value by a third or more.", "A separate calculation of its harmonic spectrum, by frozen waves, found no imaginary mode at its own wavevectors."]}, "run_times": {"this_property": ["Drawing of randomly displaced supercells: 2 s on 4 vCPUs (AMD EPYC).", "r²SCAN+rVV10 single point, 88 runs: from 5 s (45 atoms, 4 k-points) to 24 s (75 atoms, 3 k-points) on 16 vCPUs, summing to 13 min.", "r²SCAN DFPT permittivity and Born charges with their ground state (15 atoms, 25 k-points, further k-points of its own for the field's response): 15 s on 16 vCPUs (AMD EPYC).", "phono3py and FourPhonon, phonon Boltzmann transport with three-phonon scattering and randomly sampled four-phonon processes, after a fit of force constants to given forces (15 atoms, 507 three-phonon q-points): 4.4 min on 16 vCPUs (AMD EPYC).", "Together these used 4.8 vCPU-hours."]}}